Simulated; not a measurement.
{"formula": "FeNb3Se8S2", "space_group": "Pm", "property": "band gap", "method": {"name": "HSE06, without phonons or spin–orbit coupling", "program": "dft", "known_error": "In our tests HSE06 left no gap in two magnets that are measured to have one of about 1 eV or more."}, "notes": ["The calculation keeps the crystal's symmetry, so it could miss a gap that needs orbitals or charges to order, or atoms to pair.", "Spin–orbit coupling, which is left out, can open a gap in a partly filled 4d or 5d shell.", "The remaining notes are on the crystal's structure and ground state.", "Without a U, r²SCAN+rVV10 can turn an insulating sulfide or selenide with moments into a metal, as r²SCAN did GaV₄S₈ in our tests, though most such metals had no gap in HSE06 either.", "r²SCAN+rVV10 can give a metal moments that are too large, or that the real one lacks, and can choose the wrong order."], "caution": "The crystal's structure or ground state is in some doubt; see the notes after the results.", "values": {"band_gap_eV": 0.0}, "structure": {"cell": {"a": 9.08, "b": 3.492, "c": 10.429, "beta": 115.46}, "sites": [["Fe", "1a", 0, 0, 0], ["Nb", "1a", 0.2799, 0, 0.5522], ["Nb", "1b", 0.0958, 0.5, 0.8281], ["Nb", "1b", 0.8216, 0.5, 0.2741], ["Se", "1a", 0.0405, 0, 0.2777], ["Se", "1a", 0.3168, 0, 0.8275], ["Se", "1a", 0.5823, 0, 0.1522], ["Se", "1a", 0.7106, 0, 0.4031], ["Se", "1b", 0.0609, 0.5, 0.5475], ["Se", "1b", 0.3876, 0.5, 0.4222], ["Se", "1b", 0.5228, 0.5, 0.673], ["Se", "1b", 0.7883, 0.5, 1.001], ["S", "1a", 0.8898, 0, 0.7491], ["S", "1b", 0.1962, 0.5, 0.0742]], "relaxed_in": "r²SCAN+rVV10", "starting_structure": "a calculated one from the Materials Project"}, "ground_state": {"method": "r²SCAN+rVV10", "program": "dft", "energy_above_hull_meV_per_atom": 27, "band_gap_eV": 0.0, "magnetic_order": "antiferromagnetic", "kind_of_order_is_decided_in_this_method": false}, "notes_on_the_results": {"notes": ["The remaining notes are on the crystal's structure and ground state.", "The magnetic order is undecided, since the lowest states are too close to rank with confidence."]}, "run_times": {"this_property": ["HSE06 single point with band energies, 2 runs (28 atoms, 24 k-points, bands at 9 k-points, spin-polarised): 2.9 to 3.7 min each on 32 vCPUs (AMD EPYC).", "PBEsol+U single point, 5 runs (28 atoms, 6 k-points, spin-polarised): 23 to 30 s each on 4 vCPUs (AMD EPYC), summing to 2.2 min.", "PBEsol+U search for the lowest filling of the orbitals (28 atoms, 6 k-points, spin-polarised, light settings): 15 min on 4 vCPUs (AMD EPYC).", "Together these used 4.7 vCPU-hours."]}}